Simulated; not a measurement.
{"formula": "MgS2O6F2", "space_group": "P-3", "property": "lattice thermal conductivity", "of": {"temperature_K": 600}, "method": {"name": "the phonons' Boltzmann equation with three-phonon, four-phonon and isotope scattering, and wave-like tunnelling between branches, on forces from r²SCAN+rVV10", "program": "The DFT code, phono3py 4.13 and FourPhonon 1.3, with our own scripts for the force constants", "known_error": "In our tests near 300 K, some in PBEsol, crystals that were too anharmonic for this method or had imaginary modes came out at 0.3 to 4 times the measured value."}, "notes": ["The crystal is taken as perfectly ordered, and any mixing of its elements on one kind of site, as in a solid solution, would usually lower the conductivity, and greatly if their masses differ widely.", "Wavevectors q are in the reciprocal axes of the conventional cell.", "The remaining notes are on the crystal's structure and ground state.", "The gap in r²SCAN+rVV10 is typically 20 to 30% too narrow, by our tests."], "caution": "Some of these results are doubtful; see the notes after them.", "structure": {"cell": {"a": 5.038, "c": 6.515}, "sites": [["Mg", "1a", 0, 0, 0], ["S", "2d", "1/3", "2/3", 0.2345], ["O", "6g", 0.0851, 0.3654, 0.1827], ["F", "2d", "1/3", "2/3", 0.4734]], "relaxed_in": "r²SCAN+rVV10", "starting_structure": "a guess, made by putting other elements into another crystal's structure, and relaxing or resizing it with learned potentials"}, "values": {"conductivity_W_per_m_K": null}, "ground_state": {"method": "r²SCAN+rVV10", "program": "dft", "energy_above_hull_meV_per_atom": 0, "magnetic_order": "none"}, "notes_on_the_results": {"notes": ["The conductivity isn't settled, since the calculation gives its phonons a mean width of 11.1% of their frequencies, which is too wide for the method, whose limit is 8%. That width may be the method's error, since the crystal has stiff bonds, with phonons up to 1368 cm⁻¹, and where such bonds swing, as in a molecular ion, this method can overstate four-phonon scattering. Without four-phonon scattering, whose calculated rates are unsure once they are so high, the mean width would be 3.5%. The fitted force constants give no imaginary phonon.", "Much of the heat would pass by tunnelling between modes, which this method overestimates in a crystal of weakly bound layers, chains or molecules. The solution itself came to 1.11 W/(m K), as a mean over directions. That and the figures below may be far off, and count as no values. In our tests, crystals that were too anharmonic mostly came out at 0.4 to 0.9 times their measured conductivities, but CuI at 4 times. The force constants were fitted to the forces in 128 randomly displaced supercells, with Born charges found by perturbation theory with r²SCAN.", "By direction, the solution came to 1.35 W/(m K) in the plane of a and b, and 0.61 along c. The lowest isn't settled, since much of it is tunnelling between modes, which this method overestimates across weakly bound layers or chains.", "The heat capacity is 2.70 MJ/(m³ K). In displacements as large as classical thermal motion's, the cubic forces are 18% of the harmonic ones. The strongest bonds set that figure, which says little of a loosely held atom. Over all the modes, most of which carry little heat, the phonons' widths are on average 11.1% of their frequencies, and would be 3.5% without four-phonon scattering. Four-phonon collisions make 44% of the scattering of those that carry the heat.", "Half of the heat is carried by phonons below 59 cm⁻¹, and nine tenths below 359, in a spectrum that reaches 1368 and whose widest gap runs from 863 to 1112. Half is carried by free paths of over 3.0 nm, in modes that hold 1.2% of the heat capacity. Half is carried by phonons that are faster than 2.5 km/s, and half by those that live longer than 1.1 ps. These medians follow whichever modes still carry the heat, so more scattering can raise them.", "By frequency, in steps of 100 cm⁻¹ from zero, the shares of the heat are 72, 10, 1, 10, 1 and 1%, with 5% above 600. By branch, counted from the lowest at each wavevector, the first 6 carry 16, 33, 25, 1, 1 and 0%, and the other 27 together 25%.", "These are the 8 modes with the largest shares of the heat on this mesh of 847 wavevectors, each with its number of equivalent wavevectors, its frequency, speed and lifetime, and their joint share: branch 2 at q = (1/11, 0, 0), ×6, 24 cm⁻¹, 3.5 km/s, 11 ps, 7.3%; branch 3 at q = (1/11, 0, 0), ×6, 33 cm⁻¹, 4.8 km/s, 4.2 ps, 5.4%; branch 1 at q = (1/11, 0, 0), ×6, 17 cm⁻¹, 2.5 km/s, 7.9 ps, 2.9%; branch 3 at q = (1/11, 0, 1/7), ×6, 38 cm⁻¹, 3.9 km/s, 3.5 ps, 2.8%; branch 2 at q = (0, 1/11, 1/7), ×6, 26 cm⁻¹, 2.7 km/s, 5.0 ps, 1.9%; branch 3 at q = (0, 0, 1/7), ×2, 22 cm⁻¹, 2.9 km/s, 9.3 ps, 1.8%; branch 3 at q = (0, 1/11, 1/7), ×6, 43 cm⁻¹, 4.2 km/s, 1.9 ps, 1.8%; branch 1 at q = (1/11, 0, 1/7), ×6, 22 cm⁻¹, 2.4 km/s, 5.7 ps, 1.7%. The modes nearest Γ also stand for the longer waves that the mesh misses, so their shares, and those of the lowest frequencies, depend on the mesh. The four-phonon rates are sampled at random, so the lifetime and share of a mode that is scattered mostly that way can be far off.", "It would be 87% higher without four-phonon scattering, the same with one isotope of each element, and the same by relaxation times, which treat every collision as resisting the flow. Tunnelling between modes gives 43% of it, or 0.48 W/(m K), which is left out of the shares of the heat above. Our own correction for the longest sound waves, which phono3py's mesh samples poorly, gives 7% of the conductivity. In grains of 100 nm, whose walls scatter every phonon, it is 1.06 W/(m K), or 95% as much. Of the heat in those grains, tunnelling aside, half is carried below 64 cm⁻¹ and nine tenths below 365, and the lowest three branches carry 71%. Tunnelling isn't calculated again for the mean values without four-phonon scattering, with one isotope of each element and in grains, but is held at 0.48 W/(m K).", "By the fitted force constants, the lowest optical mode at Γ is 98 cm⁻¹, with 65% of its kinetic energy on O, 20% on F and 15% on S; and the lowest mode of the waves that double the cell, at A, is 44 cm⁻¹, moving the atoms mostly perpendicular to c, with 49% of its kinetic energy on O, 30% on S, 11% on Mg and 10% on F.", "At 600 K its phonons are strongly damped. Heat then also shifts their frequencies, which is left out, and can change the value by a third or more. The widths and the four-phonon share may be too high, and the conductivity too low, since the crystal has stiff bonds, with phonons up to 1368 cm⁻¹, and where such bonds swing, as in a molecular ion, this method can overstate four-phonon scattering.", "A separate calculation of its harmonic spectrum, by frozen waves, found no imaginary mode at its own wavevectors."]}, "run_times": {"this_property": ["Drawing of randomly displaced supercells: 1 s on 4 vCPUs (Intel Xeon).", "r²SCAN+rVV10 single point, 78 runs: from 6 s (44 atoms, 2×2×2 k-mesh) to 20 s (55 atoms, 2×2×2 k-mesh) on 16 vCPUs (AMD EPYC), summing to 13 min.", "r²SCAN+rVV10 single point, 54 runs: from 8 s (33 atoms, 6 k-points) to 19 s (55 atoms, 4 k-points) on 4 vCPUs (AMD EPYC), summing to 11 min.", "r²SCAN DFPT permittivity and Born charges with their ground state (11 atoms, 81 k-points, further k-points of its own for the field's response): 8 s on 16 vCPUs (AMD EPYC).", "phono3py and FourPhonon, phonon Boltzmann transport with three-phonon scattering and randomly sampled four-phonon processes, after a fit of force constants to given forces (11 atoms, 847 three-phonon q-points): 3.5 min on 16 vCPUs (AMD EPYC).", "Together these used 5.2 vCPU-hours."]}}